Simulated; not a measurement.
{"formula": "Th3P2N2", "space_group": "R-3m", "property": "refractive index and optical absorption", "method": {"name": "r²SCAN by independent particles, moved to HSE06's gap, without excitons, local fields, phonons or spin–orbit coupling", "program": "dft", "known_error": "In our tests on 54 crystals with direct gaps over 1.2 eV, it missed the refractive index measured below the gap by 3% on average, while Abbe numbers were about a quarter too high, and absorption near the edge was often only half the measured."}, "notes": ["The onsets share the error of HSE06's gap. In our tests on 150 semiconductors to which it gave 1 to 4 eV, HSE06 missed the measured gap by 0.3 eV on average, and was up to about 1 eV too narrow in ionic ones.", "Coordinates of k are in the reciprocal axes of the conventional cell.", "The remaining notes are on the crystal's structure and ground state.", "The gap in r²SCAN is typically 20 to 30% too narrow, by our tests."], "caution": "Some of these results are doubtful; see the notes after them.", "structure": {"cell": {"a": 4.091, "c": 31.369}, "sites": [["Th", "3a", 0, 0, 0], ["Th", "6c", 0, 0, 0.2129], ["P", "6c", 0, 0, 0.3861], ["N", "6c", 0, 0, 0.1378]], "relaxed_in": "r²SCAN", "starting_structure": "a calculated one, made by putting other elements into a structure from the Materials Project or the Crystallography Open Database and relaxing it with the learned potential PET-OMat"}, "values": {"refractive_index_at_long_wavelengths": 3.2, "electronic_permittivity": 10.3, "refractive_index_at_589_nm": 3.84, "refractive_index_at_589_nm_by_polarisation": {"across c": 3.81, "along c": 3.88}, "birefringence_at_long_wavelengths": 0.009, "birefringence_at_589_nm": 0.066, "abbe_number": null, "onset_of_direct_absorption_at_1_per_μm_eV": 1.81, "onset_above_band_gap_eV": 0.38, "onset_of_direct_absorption_at_10_per_μm_eV": 1.89, "direct_absorption_at_589_nm_per_μm": 21, "efficiency_of_an_ideal_solar_cell_0.5_μm_thick_by_direct_absorption_percent": 19.7}, "ground_state": {"method": "r²SCAN", "program": "dft", "energy_above_hull_meV_per_atom": 0, "magnetic_order": "none"}, "notes_on_the_results": {"notes": ["Every transition is moved up by 0.31 eV, which makes the least direct gap 1.81 eV, as in HSE06. The band gap in HSE06 is 1.43 eV, and without phonons nothing is absorbed between the two.", "The transition across r²SCAN's least direct gap, at the zone-boundary point k = (0, 0.5, 1), is allowed: its Kane energy 2|p|²/m is 1.30 eV, as a mean over polarisations (1.9 across c and 0.00 along c).", "The polarisations' onsets lie close together: their spread, from where one reaches 1 per μm to where all do, is 0.04 eV.", "Up to 9 eV, the mean ε₂, smoothed by 0.1 eV, has peaks of 8.4 at 2.4 eV, 12 at 3.9 eV, 12 at 4.5 eV and 9.5 at 6.9 eV.", "Light of 589 nm lies above the direct gap, so the index there is the real part of a complex one, which we haven't tested and which can change fast with the wavelength. The mean index doesn't rise from 656 nm to 486, where it is 4.39 and 3.11, so it has no Abbe number.", "Sunlight (AM1.5G) offers 31.6 mA/cm² above the band gap of 1.43 eV, of which a film 500 nm thick on a mirror, with no reflection at its front, absorbs 19.1 by direct transitions. With only the radiative loss of a perfect absorber with that gap, a film's efficiency would be 19.7%. With so indirect a gap a real film also absorbs with a phonon's help, as silicon does, and could be far more efficient.", "Spin–orbit coupling, which is left out, narrows the least direct gap by 0.15 eV, and may move the onsets by as much."]}, "run_times": {"this_property": ["HSE06 single point with band energies (7 atoms, 98 k-points, bands at 3 k-points): 21 s on 16 vCPUs (Intel Xeon).", "r²SCAN single point with independent-particle optics (7 atoms, 121 k-points, 94 bands, k·p interpolation between the k-points): 29 s on 4 vCPUs (Intel Xeon).", "r²SCAN single point with independent-particle optics (7 atoms, 121 k-points, 1 k-point for the optics, 49 empty bands): 10 s on 4 vCPUs (Intel Xeon).", "Together these used 8.2 vCPU-minutes."]}}